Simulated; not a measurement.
{"fragment": "ZrCpCl2", "formula": "ZrC5H5Cl2", "abbreviations": {"Cp": "cyclopentadienyl, C5H5"}, "face": "D0₂₃-ZrAl₃(110)", "about": "Part of a network of reactions for the thermal atomic layer deposition of ZrAl3 on itself. The slab was cut from the crystal at rev-vdW-DF2's lattice (a = 4.007, c = 17.296 Å), and is 8.6 Å thick, with its lowest 57% of atoms held and Al outermost. In rev-vdW-DF2 it had the lowest surface energy of 26 endings of 5 low-index faces that aren't polar, each in its smallest cell, at chemical potentials midway between those of the film's equilibria with its two neighbouring solids. In rev-vdW-DF2's tests of this slab with Cl, CO and an adatom, a finer k-mesh than the energies' moved an energy of adsorption by up to 0.03 eV (1.9%), a wider cell (where the site was the same) by 0.01 eV (0.7%), and more held layers by 0.05 eV (3.6%), where the percentages are of those energies' mean size. The film is taken to be this form of the crystal, though it may grow in another, or be amorphous.", "method": "Plane-wave PAW DFT. rev-vdW-DF2 made the structures and vibrations, from starts that learned potentials proposed, and r²SCAN+rVV10, optB88-vdW and RPBE are single points on those structures. optB88-vdW is close kin to rev-vdW-DF2, so their agreement shows little, and RPBE has no dispersion, so it binds large fragments too weakly. A star marks what is adsorbed. Each fragment is alone in its cell on a clean face, where a film that grows is crowded and rough. Energies are electronic, with no zero-point energy unless they say so. The slab is Al66Zr18, with its lowest 48 atoms held, in a cell of 1.47 nm² by 27.5 Å, with a dipole correction. Its k-mesh is 2×2 shifted for structures and 3×3 shifted for energies, which are extrapolated from a Gaussian smearing of 0.2 eV. Each energy had a search for lower electronic states. rev-vdW-DF2's also tested for a magnet, and the other methods have spin only where it found one. Free molecules and solids were relaxed in rev-vdW-DF2 too, in cells and meshes of their own, and each method has one cutoff for them and the slab. Atoms count as bonded within 1.22 times the sum of their covalent radii plus 0.1 Å, and hollows of different stacking aren't told apart. Wavenumbers are with the slab held still, so by the reduced mass the stretch of a bond to one of its atoms is too low, by up to about half where that atom is much the lighter.", "search": "The learned potential PET-MAD relaxed 112 starts, which were made by docking it at random sites. It then tried 96 changes to the lowest. Another learned potential relaxed 144 more starts. DFT relaxed 5 of the proposed structures.", "known_errors": ["Against 9 binding energies of H, O and small molecules on Ru, Rh and Ir, derived from measurements, the mean absolute error was 0.33 eV (29% of the mean size) in rev-vdW-DF2, 0.49 (43%) in r²SCAN+rVV10, 0.33 (29%) in optB88-vdW and 0.29 (25%) in RPBE. In rev-vdW-DF2, all of them were too strong. RPBE's error is mostly that of NH₃ and two alkanes, which it binds too weakly or not at all. In rev-vdW-DF2, 7 differences between them of over 0.2 eV (0.61 on average) were 25% off, and 100% had the right sign. So rev-vdW-DF2 missed our pass mark (0.2 eV and 25%, with differences under 50% off and 85% right in sign). Trends between faces are barely tested. No measured case had a halogen, a precursor or a large ligand, or was on Mo or a compound.", "In all 26 whole reactions that were checked against tabulated enthalpies (of metal halides, carbonyls and RuO₄), all four methods put the way from the gaseous precursor to the film too far uphill, by a mean 1.6 to 1.9 eV a molecule (47% to 57% of the mean size). Their spread doesn't show this error, and how it's shared among the steps is unknown.", "A random 75 early fragments were searched again, about three times as hard and from another seed. In rev-vdW-DF2 that found a state over 0.1 eV lower (3% of a mean formation energy) in 6 of them, by at most 0.8 eV. The larger ones among them had had about 50 to 65 starts on PET-MAD, where later ones have 112."], "first_starts_that_became_something_else_on_PET-MAD": {"ZrH(cyclo[CCHCHCHCH])Cl* + Cl*": 1, "ZrH(cyclo[CCHCHCHCH])Cl2*": 1}, "formation_energy_eV": {"reaction": "Zr(solid) + 5 CH4(g) + 2 HCl(g) → ZrCpCl2* + 8.5 H2(g)", "rev-vdW-DF2": 0.08, "r²SCAN+rVV10": 0.41, "optB88-vdW": -0.1, "RPBE": 1.93, "range": "2.03 eV, 322% of their mean size (0.51 eV without RPBE)", "signs": "differ"}, "in_rev-vdW-DF2": {"bonded": "Zr to 5 Al; Cl to 1 Al (×2)", "bonds_to_the_slab_Å": {"Zr1–Al(s)": [2.9, 2.96, 3.08, 3.13, 3.29], "Cl12–Al(s)": [2.33], "Cl13–Al(s)": [2.33]}, "own_bonds_Å": {"Zr1–C2": 2.5, "Zr1–C4": 2.52, "C2–C4": 1.42, "Zr1–C6": 2.51, "C4–C6": 1.42, "Zr1–C8": 2.52, "C6–C8": 1.42, "Zr1–C10": 2.51, "C2–C10": 1.43, "C8–C10": 1.41, "Zr1–Cl12": 2.64, "Zr1–Cl13": 2.66}, "bader_charge_e": -0.55, "bader_charges_e": {"Zr1": 1.54, "C2": -0.17, "C4": -0.16, "C6": -0.17, "C8": -0.13, "C10": -0.13, "Cl12": -0.81, "Cl13": -0.81}, "work_function_eV": {"clean": 4.21, "with_it": 4.07}, "largest_move_of_a_slab_atom_Å": 0.23, "poses_and_their_eV_above_it_on_the_structures_mesh": [["Zr to 5 Al; Cl to 1 Al (×2)", 0.0], ["Zr to 4 Al and 1 Zr; Cl to 1 Al (×2)", 0.09], ["Zr to 5 Al; Cl to 1 Al (×2)", 0.09], ["Zr to 4 Al and 1 Zr; Cl to 1 Al (×2)", 0.16], ["Zr to 4 Al and 1 Zr; Cl to 1 Al (×2)", 0.29]], "structure_Å": "Zr1 0.00 0.00 1.60; C2 -2.06 -0.31 2.99; H3 -2.98 0.23 2.75; C4 -1.71 -1.61 2.52; H5 -2.29 -2.22 1.84; C6 -0.46 -1.96 3.10; H7 0.07 -2.91 2.97; C8 -0.06 -0.89 3.95; H9 0.86 -0.85 4.53; C10 -1.04 0.12 3.88; H11 -1.02 1.07 4.40; Cl12 2.51 0.15 2.41; Cl13 0.02 2.60 2.15; Al(s) 0.25 0.21 -1.34; Al(s) 0.76 -2.32 0.03; Al(s) 2.76 -0.28 0.14; Al(s) -0.33 2.77 -0.15; Al(s) -2.33 0.75 -0.27"}, "run_times": ["a search for a fragment's poses with the learned potential PET-MAD (97 atoms): 526 s on 16 vCPUs (Intel Xeon).", "relaxations with a learned potential, and not DFT (97 atoms): 34 s on one shared H100.", "rev-vdW-DF2 relaxation of a slab, 6 runs (84 to 97 atoms): 34 to 564 s each on 16 vCPUs (AMD EPYC, Intel Xeon).", "rev-vdW-DF2 single point on a slab, with a search for lower electronic states, 4 runs (84 to 97 atoms): 20 to 544 s each on 16 vCPUs (AMD EPYC, Intel Xeon).", "r²SCAN+rVV10 single point on a slab, with a search for lower electronic states, 2 runs (84 to 97 atoms): 112 to 124 s each on 16 vCPUs (AMD EPYC).", "optB88-vdW single point on a slab, with a search for lower electronic states, 2 runs (84 to 97 atoms): 71 to 117 s each on 16 vCPUs (AMD EPYC, Intel Xeon).", "RPBE single point on a slab, with a search for lower electronic states, 2 runs (84 to 97 atoms): 30 to 51 s each on 16 vCPUs (AMD EPYC, Intel Xeon).", "rev-vdW-DF2 force constants of an adsorbate by finite differences in the DFT code, 3 runs (97 atoms): 550 to 891 s each on 16 vCPUs (AMD EPYC, Intel Xeon)."]}